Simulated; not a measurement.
{"step": "CoH(PF3)4* → Co(PF3)4* + H*", "covered_by": "PF3*, 3 in the cell, or 1.9 a nm²", "face": "CoAl(110)", "about": "Part of a network of reactions for the thermal atomic layer deposition of CoAl on itself. The slab was cut from the crystal at rev-vdW-DF2's lattice (a = 2.839 Å), and is 6.2 Å thick, with its lowest 50% of atoms held and Al and Co outermost. It's the face that NiAl and RhAl have lowest in rev-vdW-DF2, and its surface energy is 5% above that of CoAl's own lowest, (210), at the middle of the film's range of chemical potentials. In rev-vdW-DF2's tests of this slab with Cl, CO and an adatom, a finer k-mesh than the energies' moved an energy of adsorption by up to 0.02 eV (0.8%), a wider cell (where the site was the same) by 0.006 eV (0.3%), and more held layers by 0.04 eV (1.9%), where the percentages are of those energies' mean size. The clean slab has no moment in rev-vdW-DF2, but r²SCAN+rVV10 has a magnetic state that is 41 meV an atom lower, which isn't used.", "method": "Plane-wave PAW DFT in our DFT code. rev-vdW-DF2 made the structures and vibrations, from starts that learned potentials proposed, and r²SCAN+rVV10, optB88-vdW and RPBE are single points on those structures. optB88-vdW is close kin to rev-vdW-DF2, so their agreement shows little. RPBE has no dispersion, so it binds large fragments too weakly, to the slab and to each other. A star marks what is adsorbed. Energies are electronic, with no zero-point energy unless they say so. PET-MAD ran with D3 dispersion. The slab is Al56Co56, with its lowest 56 atoms held, in a cell of 1.60 nm² by 27.5 Å, with a dipole correction. Its k-mesh is 2×2 shifted for structures and 2×2 shifted for energies, which are extrapolated from a Gaussian smearing of 0.2 eV. Each energy had a search for lower electronic states. rev-vdW-DF2's also tested for a magnet, and the other methods have spin only where it found one. In a bond or a structure the slab's atoms are marked (s) and the layer's (l), and z is from the slab's highest atom under the layer alone. Atoms count as bonded within 1.22 times the sum of their covalent radii plus 0.1 Å, and hollows of different stacking aren't told apart. Wavenumbers are with the slab held still, so by the reduced mass the stretch of a bond to one of its atoms is too low, by up to about half where that atom is much the lighter. The layer is held still too, so the stretch of a heavy atom's bond to one of its light atoms can be several times too low. The layer's copies are spectators, and whatever the equation names is added to them. Every structure has that same count, which stay whole on the slab but are arranged anew, and its energy is taken against the layer alone, as its own search arranged it, which needn't be the lowest way. What is added can squeeze the spectators into the rest of a small cell, which can cost more than on a wide face at this coverage. Only a metal atom that is added, bare or in a complex, may bond to spectators, and not if one of its ligands is their like. Any other bond to one counts as another species, and so as another step. Whether such a layer would form, or last at a process's temperature, isn't tested here. Each reactant and product is at its lowest found, in a cell of its own with the whole layer. But CoH(PF3)4* was sought by landing the free molecule, so a lower form may lie behind a barrier. A path may pass through such a form, and the values still count from the given one.", "the_layer_alone_in_rev-vdW-DF2": {"copies_by_their_bonds": {"P to 1 Co": 3}}, "search": "The learned potential PET-MAD began 18 scans and 40 guesses with the bonds half made, tried tops in 64 further arrangements of the spectators, and refined the lowest. DFT tried 4 of its lowest paths, and a lower one may exist. Moves between sites, of the spectators too, are taken to be faster than the step.", "known_errors": ["Against 15 barriers of small molecules on Ru, Rh, Ir and NiAl, derived from measurements (three are those of functionals that match molecular beams, one of them RPBE), the mean absolute error was 0.41 eV (46% of the mean size) in rev-vdW-DF2, 0.50 (55%) in r²SCAN+rVV10, 0.35 (39%) in optB88-vdW and 0.16 (18%) in RPBE. On average rev-vdW-DF2 put the 7 from the gas 0.56 eV (77%) too low, the 5 splittings on the surface 0.29 eV (31%) too low and the 3 recombinations 0.28 eV (22%) too high. In rev-vdW-DF2, 29 differences between them of over 0.2 eV (0.87 on average) were 58% off, and 86% had the right sign. So rev-vdW-DF2 missed our pass mark (0.2 eV and 25%, with differences under 50% off and 85% right in sign). RPBE met it. Trends between faces are barely tested. No measured case had a halogen, a precursor or a large ligand, or was on Mo or a silicide.", "In all 26 whole reactions that were checked against tabulated enthalpies (of metal halides, carbonyls and RuO₄), all four methods put the way from the gaseous precursor to the film too far uphill, by a mean 1.6 to 1.9 eV a molecule (47% to 57% of the mean size). Their spread doesn't show this error, and how it's shared among the steps is unknown.", "That check is of clean faces. Among spectators only two values were checked, water's binding among O on Ru and CO's barrier to burning among O on Rh (with 0.44 of a layer, against the measured 0.5), and the mean absolute error was 0.18 eV (20% of the mean size) in rev-vdW-DF2, 0.33 (37%) in r²SCAN+rVV10, 0.18 (21%) in optB88-vdW and 0.27 (30%) in RPBE. These are too few for a pass.", "A lower arrangement may exist. A fragment that is no step's reactant has seldom had such a start.", "Of 161 random states and tops on covered faces, a search twice as long from another seed found one lower by over 0.1 eV for 29 (18%), by 1.12 eV at most, and only a higher one for 25. It found one for 1 of the 2 that had none.", "In 14 random cases with no spin in the narrower cells, VASP's r²SCAN+rVV10 gave the saddles' heights over their two ends within 0.008 eV of this program's on average (1.0% of their mean size), and 0.04 eV at worst."], "outcome": "The top is a saddle that was converged on DFT's forces, with a negative curvature along its mode. DFT relaxations from its two sides gave the structures before and after it. Those could stop at 0.05 eV/Å, so either may be a shelf and no true minimum.", "top_above_the_reactants_eV": {"covered": {"rev-vdW-DF2": 0.42, "r²SCAN+rVV10": 0.57, "optB88-vdW": 0.4, "RPBE": 0.84, "range": "0.44 eV, 79% of their mean size (0.17 eV without RPBE)"}, "clean": {"rev-vdW-DF2": 0.31, "r²SCAN+rVV10": 0.38, "optB88-vdW": 0.29, "RPBE": 0.82}}, "top_above_the_free_molecule_eV": {"covered": {"rev-vdW-DF2": -0.27, "r²SCAN+rVV10": -0.27, "optB88-vdW": -0.55, "RPBE": 1.17, "range": "1.72 eV, 304% of their mean size (0.28 eV without RPBE)", "signs": "differ, but only by RPBE's"}, "clean": {"rev-vdW-DF2": -0.23, "r²SCAN+rVV10": -0.24, "optB88-vdW": -0.44, "RPBE": 1.09}}, "rise_of_the_top_from_the_clean_face_eV": {"rev-vdW-DF2": -0.04, "r²SCAN+rVV10": -0.03, "optB88-vdW": -0.11, "RPBE": 0.08, "range": "0.19 eV, of values near zero (0.08 eV without RPBE)", "signs": "differ, but only by RPBE's"}, "rates": {"about": "By transition-state theory, at kT/h over the highest in free energy of the top and the two sides, with no tunnelling, diffusion or count of equivalent paths. Where two fragments meet, a constant is per site, and is to be multiplied by both coverages. The adsorbate's atoms vibrate harmonically on a rigid slab, with imaginary modes and those under 50 cm⁻¹ raised to that, which understates the entropy of what is loosely bound. They leave out the layer's own vibrations and the entropy of its arrangements. The products apart have no energy here, so no rise to them is counted.", "°C": [200, 300, 400], "forward": {"rev-vdW-DF2_zero_point_change_to_the_top_eV": -0.16, "rev-vdW-DF2_prefactor_over_the_top_at_300_°C_per_s": "5.5e+12", "log10_rate_constant_per_s": {"rev-vdW-DF2": [9.9, 10.5, 10.9], "r²SCAN+rVV10": [8.2, 9.1, 9.7], "optB88-vdW": [10.0, 10.6, 11.0], "RPBE": [5.3, 6.7, 7.7], "range": [4.7, 3.9, 3.3], "range_without_RPBE": [1.8, 1.5, 1.3]}}, "from_the_gas": {"about": "Of an ideal gas that is trapped at every collision, and then either leaves or takes this step, on 15 sites a nm². It assumes a free way to where the path begins, which may be a ready hole in the layer, so the real chance may be orders of magnitude lower.", "collisions_per_site_and_s_at_10_Pa": [4000.0, 3600.0, 3300.0], "log10_chance_per_collision_if_the_way_in_is_free": {"rev-vdW-DF2": [-1.2, -1.7, -2.0], "r²SCAN+rVV10": [-1.2, -1.7, -2.0], "optB88-vdW": [0.0, -0.1, -0.3], "RPBE": [-16.5, -14.3, -12.7], "range": [16.5, 14.2, 12.4], "range_without_RPBE": [1.2, 1.6, 1.7]}}}, "in_rev-vdW-DF2": {"apart": {"CoH(PF3)4*": "it lies clear of the slab"}, "along_the_path": {"before": {"eV_against_the_top_on_the_structures_mesh": -0.36, "parting_Co1–H18_Å": 1.51, "bonded": "it lies clear of the slab"}, "top": {"eV_against_the_top_on_the_structures_mesh": 0.0, "parting_Co1–H18_Å": 2.07, "bonded": "H to 1 Co"}, "after": {"eV_against_the_top_on_the_structures_mesh": -0.12, "parting_Co1–H18_Å": 3.06, "bonded": "H to 1 Co"}}, "at_the_top": {"bonds_to_the_slab_Å": {"H18–Co(s)": [1.71]}, "own_bonds_Å": {"Co1–P3": 2.07, "F2–P3": 1.58, "P3–F4": 1.6, "P3–F5": 1.59, "Co1–P7": 2.09, "F6–P7": 1.57, "P7–F8": 1.57, "P7–F9": 1.57, "Co1–P11": 2.07, "F10–P11": 1.59, "P11–F12": 1.58, "P11–F13": 1.6, "Co1–P15": 2.08, "F14–P15": 1.58, "P15–F16": 1.59, "P15–F17": 1.59}, "bader_charge_e": -0.53, "bader_charges_e": {"Co1": 0.03, "F2": -0.79, "P3": 2.29, "F4": -0.82, "F5": -0.82, "F6": -0.79, "P7": 2.41, "F8": -0.79, "F9": -0.79, "F10": -0.82, "P11": 2.29, "F12": -0.79, "F13": -0.82, "F14": -0.79, "P15": 2.29, "F16": -0.82, "F17": -0.82}, "work_function_eV": {"the_layer_alone": 5.36, "with_it": 5.46}, "wavenumbers_cm-1": "179i 15 17 20 34 35 47 51 53 56 58 63 63 87 88 146 165 177 178 203 207 211 214 215 219 323 333 334 338 340 349 357 359 382 383 408 465 483 485 490 494 519 744 755 762 767 782 793 802 804 804 848 851 863", "to_the_nearest_spectators_Å": ["F4–F(l) 3.06", "F13–F(l) 3.13", "F17–F(l) 3.43"], "structure_Å": "Co1 0.00 0.00 3.72; F2 -2.94 -0.37 4.80; P3 -2.04 -0.24 3.50; F4 -2.93 0.89 2.80; F5 -2.67 -1.48 2.73; F6 -0.62 -1.17 6.61; P7 -0.04 0.06 5.82; F8 1.31 0.22 6.61; F9 -0.86 1.19 6.53; F10 2.23 2.07 2.71; P11 0.86 1.87 3.50; F12 1.29 2.67 4.79; F13 0.06 3.07 2.81; F14 1.72 -2.33 4.95; P15 1.24 -1.66 3.60; F16 2.67 -1.57 2.92; F17 0.76 -3.01 2.89; H18 -0.04 0.04 1.66; Co(s) -0.21 0.23 -0.03; F(l) -5.99 0.76 2.86; F(l) 2.16 5.38 2.80; F(l) -1.91 -5.15 2.85"}}, "notes": ["In RPBE the reactant lies above the free molecule at this structure, so barriers and rates from that state mean little there."], "doubts": ["Some of these results are doubtful; see the notes after them."], "notes_on_the_results": {"doubts": ["The top had the program's warning on its electronic state: unconfirmed nonmagnetic state."]}, "run_times": ["a search for a fragment's layers with the learned potential PET-MAD (156 atoms): 3,904 s on 16 vCPUs (AMD EPYC).", "anneals by molecular dynamics, and relaxations with a learned potential, and not DFT (124 atoms): 142 s on one shared H100.", "relaxations with a learned potential, and not DFT (124 atoms): 2 s on one shared H100.", "rev-vdW-DF2 relaxation of a slab in our DFT code, 4 runs (124 atoms): 57 to 241 s each on 16 vCPUs (AMD EPYC, Intel Xeon).", "rev-vdW-DF2 single point on a slab in our DFT code, with a search for lower electronic states, 4 runs (124 to 142 atoms): 51 to 3,705 s each on 16 vCPUs (AMD EPYC, Intel Xeon).", "a search for a fragment's poses with the learned potential PET-MAD (130 atoms): 1,207 s on 16 vCPUs (AMD EPYC).", "a search for a step's saddles with the learned potential PET-MAD, 2 runs (130 to 142 atoms): 1,363 to 2,099 s each on 16 vCPUs (AMD EPYC).", "a search for a fragment's poses among spectators with the learned potential PET-MAD (142 atoms): 483 s on 16 vCPUs (AMD EPYC).", "rev-vdW-DF2 search for a saddle and its ends in our DFT code, with the learned potential PET-MAD choosing the steps (142 atoms): 9,560 s on 16 vCPUs (Intel Xeon).", "r²SCAN+rVV10 single point on a slab in our DFT code, with a search for lower electronic states, 2 runs (124 to 142 atoms): 166 to 298 s each on 16 vCPUs (AMD EPYC).", "optB88-vdW single point on a slab in our DFT code, with a search for lower electronic states, 2 runs (124 to 142 atoms): 51 to 67 s each on 16 vCPUs (AMD EPYC, Intel Xeon).", "RPBE single point on a slab in our DFT code, with a search for lower electronic states, 2 runs (124 to 142 atoms): 38 to 58 s each on 16 vCPUs (AMD EPYC).", "rev-vdW-DF2 force constants of an adsorbate by finite differences in our DFT code, 3 runs (142 atoms): 953 to 3,127 s each on 16 vCPUs (AMD EPYC, Intel Xeon)."]}